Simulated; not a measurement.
{"formula": "Zr6PtAs2", "space_group": "P-62m", "property": "plasma frequency and Fermi velocity", "method": {"name": "r²SCAN", "program": "The DFT code and BoltzTraP2 26.3.1", "known_error": "In our tests on 28 metals, its plasma frequencies missed the measured ones by 13% in the median and were mostly too high, most of all in the magnets Fe and FeSn, at 1.7 and 2.6 times the measured."}, "notes": ["BoltzTraP2 interpolated the bands from 120 irreducible k-points. The sums over the Fermi surface are at 300 K, without spin–orbit coupling. The plasma frequency is Drude's, unscreened. All electrons are taken to have one mean free path λ, which isn't calculated. Correlations that make electrons heavier are left out."], "structure": {"cell": {"a": 7.557, "c": 3.677}, "sites": [["Zr", "3f", 0.414, 0, 0], ["Zr", "3g", 0.7418, 0, 0.5], ["Pt", "1a", 0, 0, 0], ["As", "2d", "1/3", "2/3", 0.5]], "relaxed_in": "r²SCAN", "starting_structure": "a calculated one from the Open Quantum Materials Database"}, "values": {"plasma_frequency_eV": 3.23, "rms_fermi_velocity_1e5_m_per_s": 3.59, "resistivity_times_mean_free_path_1e-16_ohm_m2": 17.4, "lowest_plasma_frequency_eV": 2.25, "highest_plasma_frequency_eV": 4.59, "resistivity_times_mean_free_path_along_best_axis_1e-16_ohm_m2": 8.72, "resistivity_times_mean_free_path_along_worst_axis_1e-16_ohm_m2": 34.7}, "ground_state": {"method": "r²SCAN", "program": "dft", "energy_above_hull_meV_per_atom": 23, "magnetic_order": "none"}, "notes_on_the_results": {"notes": ["The plasma frequency is 2.25 eV in the ab plane and 4.59 along c, with a root mean square of 3.23. On their own k-mesh, these sums have 0.62 states per eV and atom at the Fermi level.", "The resistivity times λ is 34.7 × 10⁻¹⁶ Ω m² in the ab plane and 8.72 along c, with a harmonic mean of 17.4."]}, "run_times": {"this_property": ["r²SCAN single point with band energies (9 atoms, 297 k-points, bands at 49 k-points): 38 s on 4 vCPUs (Intel Xeon).", "r²SCAN single point with band energies, 2 runs (9 atoms, 297 k-points): 11 s (bands at 120 k-points) and 27 s (bands at 320 k-points) on 16 vCPUs (AMD EPYC).", "BoltzTraP2, band interpolation and Boltzmann transport, 2 runs (9 atoms, 7 bands): 3 s (49 irreducible k-points) and 3 s (120 irreducible k-points) on 4 vCPUs (AMD EPYC).", "Together these used 13 vCPU-minutes."]}}